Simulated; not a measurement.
{"material": "amorphous SiO₂/largely crystalline HfO₂ with an oxide layer of 75% Be and 25% Ti", "family": "dipole layers between amorphous silica and largely crystalline hafnia", "design": {"dopant": "Ti", "codopant": "Be", "share": 75}, "added_cations_1e14_per_cm2": {"Be": 5.44, "Ti": 1.81}, "method": "Learned potentials made this structure. NEP89 quenched the two films, and PET-MAD relaxed them, and then, with every mass set to 25 u, melted the middle of the stack at 5000 K, held it at 3200 K for 4.5 ps, cooled it to 1400 K in 9 ps and then to 100 K, and relaxed it. r²SCAN at 500 eV (PAW, Γ point, dipole correction) then relaxed it for up to 12 steps, towards 0.12 eV/Å. Atoms tagged 0 stayed where the potentials put them, and those tagged 2 moved as one body. The undoped stacks' and crystalline oxides' values were calculated beforehand in the DFT code, with the same PAW files. A threshold shift is the vacuum step of a blank, which is the same stack with a layer of HfO₂, less this stack's.", "check_against_measurements": "This method missed its check: for six elements, differences between mean shifts were 0.32 V off, where 0.25 was allowed and predicting no change gives 0.44. That supports a large change's direction, and not its size. The other quantities are unchecked. No measured shift was compared for Be. Measured with Ti alone, in other stacks: about +0.25 V for 1 nm of its oxide (Maeng et al., Applied Physics Letters 96, 082905, 2010).", "limits": "There is no silicon channel, gate metal or fixed charge, and the layer was put at the interface by hand. The potentials have no explicit long-range electrostatics. PET-MAD's energies favour large dipoles more than r²SCAN's do, so it probably exaggerates differences between layers. The slab's free faces can set its gap. The melt's height is fixed by an assumed volume for each oxide, which the added thickness mostly repeats.", "note": "This is one small glass. Its step scatters from glass to glass by 0.6 to 1.2 V, depending on the layer, so only the mean of many is a prediction. A state's shares are as the DFT code divides it among the atoms, and another division would give other shares.", "zero_of_the_shifts": "The blank only adds HfO₂ to HfO₂, which should shift nothing, yet its vacuum step lies 0.26 ± 0.05 V from that of the stack with no layer, for an unknown cause. So the zero of these shifts is unsure by about that much, and those from the blank were mostly more negative than the measured ones.", "threshold_shift_of_all_cells_V": {"mean": 0.125, "standard_error": 0.074, "cells": 128, "mean_from_the_stack_with_no_layer": 0.389}, "r2SCAN": {"vacuum_step_hafnia_less_silica_eV": -2.571, "slab_gap_eV": 3.228, "highest_filled_state_shares": {"O": 0.94, "Si": 0.03, "Hf": 0.0, "Ti": 0.01, "Be": 0.02}, "lowest_empty_state_shares": {"O": 0.4, "Si": 0.0, "Hf": 0.6, "Ti": 0.0, "Be": 0.0}, "threshold_shift_V": 1.22, "largest_force_left_eV_per_angstrom": 0.069, "dopants": {"Be": {"effective_coordination_number": 3.03, "oxygen_bond_angstrom": 1.569, "share_of_its_oxygens_on_Si": 0.64, "share_of_its_oxygens_on_Hf": 0.29}, "Ti": {"effective_coordination_number": 3.94, "oxygen_bond_angstrom": 1.835, "share_of_its_oxygens_on_Si": 0.56, "share_of_its_oxygens_on_Hf": 0.44}}, "Si_O_Si_bridges": 40, "oxygens_on_one_Si": 16, "O_O_bonds": 0}, "structure_from_the_learned_potentials": {"cell_angstrom": [10.5, 10.5, 28.0], "elements": "O O O O Si O O Si O Si O Si O O O O O Si Si O O Si Si Si O Si O O O Si O O O Si Si O O O Si O Si O O Si O Si O O Si O O O O O Si O O O O O O Si O Si Si O O O Si O O Si O O Hf O O O O O Hf O Hf Hf O O O Hf Hf O Hf Hf O O Hf Hf O O O O O O O O O Hf O O Hf Hf O O O O O O O Hf O O O Hf Hf Hf O Hf Hf O O O Hf O O O Hf O O O Hf O Hf O Hf O Ti Be O O Be O Ti O O Be Be Be O O O O O Be", "tags": "111010101100111010101010011111110101000001110000000000011001110011110001112212122212112122222111111122121221212212112121112111222212211221112122111111111111111111", "positions_angstrom": [[2.875, 5.158, 11.616], [8.072, 8.067, 10.042], [9.874, 1.816, 12.161], [5.884, 2.443, 5.606], [1.957, 6.32, 14.49], [0.564, 1.267, 5.521], [10.245, 3.279, 14.215], [8.22, 1.629, 8.406], [8.879, 5.854, 9.11], [3.268, 5.856, 10.248], [4.979, 0.571, 7.371], [3.121, 4.092, 7.789], [7.793, 8.227, 12.715], [3.227, 8.984, 9.461], [7.258, 9.422, 15.075], [8.508, 2.124, 5.366], [10.204, 8.475, 11.703], [9.2, 8.319, 5.983], [2.677, 7.807, 8.482], [8.0, 7.351, 5.377], [5.527, 0.99, 9.928], [5.835, 0.018, 8.624], [8.779, 7.735, 11.51], [1.862, 1.843, 8.883], [3.276, 1.653, 5.737], [4.58, 8.448, 10.25], [8.523, 1.875, 9.942], [3.566, 4.732, 9.176], [1.575, 7.261, 13.241], [7.168, 8.059, 14.195], [9.947, 3.964, 10.572], [1.848, 9.742, 12.577], [7.012, 6.582, 7.654], [8.713, 5.038, 10.504], [3.934, 6.487, 6.276], [2.085, 6.717, 9.524], [9.583, 1.3, 7.603], [5.411, 6.386, 5.581], [4.66, 1.943, 6.556], [0.157, 7.94, 5.334], [6.974, 6.236, 6.053], [10.358, 9.058, 14.277], [3.173, 1.998, 9.815], [9.901, 2.354, 10.663], [1.915, 0.639, 7.792], [9.534, 1.0, 5.999], [1.792, 3.168, 7.921], [2.84, 7.321, 5.416], [8.152, 7.243, 8.614], [7.395, 0.229, 8.218], [2.162, 9.77, 5.531], [4.149, 7.168, 7.717], [7.429, 4.682, 5.735], [3.195, 5.057, 6.501], [1.643, 8.293, 5.914], [3.809, 0.875, 12.02], [4.568, 6.843, 10.415], [9.048, 9.944, 5.732], [7.467, 2.858, 7.648], [7.269, 4.388, 10.679], [5.058, 3.095, 11.629], [9.052, 2.479, 13.428], [4.41, 3.12, 7.645], [1.981, 0.748, 6.146], [4.424, 1.783, 10.831], [0.644, 1.687, 9.895], [5.709, 9.018, 9.229], [2.242, 4.764, 14.168], [7.337, 3.072, 6.04], [9.196, 7.953, 7.586], [1.437, 8.235, 7.51], [0.738, 8.664, 12.961], [3.851, 0.528, 18.364], [0.48, 0.644, 18.628], [2.159, 0.51, 22.238], [0.407, 6.909, 22.662], [7.101, 5.759, 18.15], [2.163, 9.757, 20.654], [7.323, 0.622, 18.807], [5.66, 9.764, 20.65], [9.158, 0.511, 22.236], [5.66, 7.237, 20.851], [9.238, 10.101, 18.551], [5.659, 0.514, 22.235], [9.44, 6.359, 17.728], [5.688, 3.176, 16.971], [5.659, 1.987, 20.845], [7.443, 1.999, 17.28], [7.41, 8.351, 21.134], [7.41, 4.468, 22.607], [5.659, 5.763, 22.239], [0.411, 3.096, 21.136], [3.911, 4.468, 22.611], [0.402, 3.801, 18.912], [7.663, 7.417, 17.14], [1.552, 2.755, 14.89], [5.006, 10.435, 14.041], [7.455, 8.603, 18.911], [0.409, 8.608, 19.022], [3.011, 2.575, 13.471], [0.41, 4.466, 22.607], [9.16, 7.232, 20.842], [0.648, 0.988, 15.33], [7.413, 6.911, 22.661], [9.318, 8.797, 16.908], [7.41, 3.101, 21.133], [2.16, 7.229, 20.848], [5.546, 7.837, 13.859], [3.908, 8.349, 21.138], [9.042, 4.535, 18.424], [7.41, 9.719, 22.609], [0.408, 9.716, 22.605], [7.398, 3.274, 19.031], [2.16, 1.98, 20.847], [5.612, 8.223, 17.094], [3.906, 8.551, 19.008], [3.907, 6.909, 22.666], [5.66, 4.466, 18.548], [9.161, 1.982, 20.847], [2.142, 8.823, 16.968], [3.88, 3.282, 18.993], [2.236, 4.487, 18.458], [3.909, 3.1, 21.136], [3.696, 7.435, 17.257], [4.213, 5.625, 17.89], [2.047, 10.016, 18.62], [2.159, 5.76, 22.24], [5.659, 4.515, 20.652], [3.909, 1.66, 22.662], [3.911, 9.718, 22.611], [4.032, 1.987, 17.001], [7.408, 1.661, 22.66], [9.157, 9.76, 20.651], [5.848, 0.6, 16.631], [5.711, 9.825, 18.458], [9.16, 4.509, 20.65], [0.409, 1.658, 22.665], [1.904, 6.398, 18.039], [0.455, 7.545, 17.127], [8.716, 3.469, 16.869], [9.159, 5.762, 22.234], [2.367, 3.322, 16.778], [0.41, 8.346, 21.133], [2.162, 4.508, 20.655], [3.732, 4.177, 12.873], [4.999, 9.161, 13.198], [4.902, 5.183, 13.709], [7.678, 3.152, 12.966], [6.75, 3.548, 11.81], [8.625, 1.162, 14.317], [9.675, 0.032, 15.238], [3.426, 6.88, 15.184], [8.923, 0.734, 16.888], [6.027, 10.358, 15.206], [3.118, 10.03, 11.919], [3.852, 1.103, 13.809], [7.615, 6.893, 15.214], [8.987, 6.148, 11.678], [0.796, 6.43, 15.572], [3.316, 1.292, 15.376], [4.403, 9.026, 11.757], [4.704, 6.583, 14.245]]}, "structure_after_r2SCAN": {"cell_angstrom": [10.5, 10.5, 28.0], "elements": "O O O O Si O O Si O Si O Si O O O O O Si Si O O Si Si Si O Si O O O Si O O O Si Si O O O Si O Si O O Si O Si O O Si O O O O O Si O O O O O O Si O Si Si O O O Si O O Si O O Hf O O O O O Hf O Hf Hf O O O Hf Hf O Hf Hf O O Hf Hf O O O O O O O O O Hf O O Hf Hf O O O O O O O Hf O O O Hf Hf Hf O Hf Hf O O O Hf O O O Hf O O O Hf O Hf O Hf O Ti Be O O Be O Ti O O Be Be Be O O O O O Be", "tags": "111010101100111010101010011111110101000001110000000000011001110011110001112212122212112122222111111122121221212212112121112111222212211221112122111111111111111111", "positions_angstrom": [[2.891, 5.183, 11.62], [8.003, 8.042, 10.048], [9.835, 1.817, 12.174], [5.884, 2.443, 5.606], [1.822, 6.274, 14.41], [0.564, 1.267, 5.521], [10.157, 3.317, 14.193], [8.22, 1.629, 8.406], [8.909, 5.868, 9.103], [3.281, 5.858, 10.235], [4.979, 0.571, 7.371], [3.121, 4.092, 7.789], [7.696, 8.15, 12.721], [3.216, 8.985, 9.446], [7.119, 9.37, 15.02], [8.508, 2.124, 5.366], [10.102, 8.482, 11.701], [9.2, 8.319, 5.983], [2.677, 7.801, 8.464], [8.0, 7.351, 5.377], [5.524, 0.981, 9.936], [5.835, 0.018, 8.624], [8.699, 7.703, 11.51], [1.862, 1.843, 8.883], [3.276, 1.653, 5.737], [4.568, 8.445, 10.224], [8.516, 1.859, 9.947], [3.579, 4.73, 9.175], [1.486, 7.269, 13.195], [7.032, 7.988, 14.177], [9.908, 3.956, 10.58], [1.775, 9.745, 12.527], [7.012, 6.582, 7.654], [8.681, 5.034, 10.474], [3.934, 6.487, 6.276], [2.096, 6.719, 9.523], [9.583, 1.3, 7.603], [5.411, 6.386, 5.581], [4.66, 1.943, 6.556], [0.157, 7.94, 5.334], [6.974, 6.236, 6.053], [10.278, 9.081, 14.253], [3.172, 2.013, 9.805], [9.887, 2.348, 10.665], [1.915, 0.639, 7.792], [9.534, 1.0, 5.999], [1.792, 3.168, 7.921], [2.84, 7.321, 5.416], [8.152, 7.243, 8.614], [7.395, 0.229, 8.218], [2.162, 9.77, 5.531], [4.149, 7.168, 7.717], [7.429, 4.682, 5.735], [3.195, 5.057, 6.501], [1.643, 8.293, 5.914], [3.749, 0.86, 11.98], [4.579, 6.846, 10.41], [9.048, 9.944, 5.732], [7.467, 2.858, 7.648], [7.22, 4.406, 10.595], [5.034, 3.084, 11.618], [8.971, 2.525, 13.392], [4.41, 3.12, 7.645], [1.981, 0.748, 6.146], [4.409, 1.77, 10.815], [0.648, 1.698, 9.91], [5.7, 9.018, 9.22], [2.137, 4.724, 14.095], [7.337, 3.072, 6.04], [9.196, 7.953, 7.586], [1.437, 8.235, 7.51], [0.657, 8.68, 12.931], [3.605, 0.312, 18.321], [0.249, 0.41, 18.599], [1.929, 0.281, 22.217], [0.176, 6.679, 22.641], [6.903, 5.514, 18.166], [1.932, 9.527, 20.632], [7.104, 0.387, 18.779], [5.43, 9.535, 20.629], [8.928, 0.282, 22.215], [5.429, 7.008, 20.83], [9.011, 9.862, 18.523], [5.429, 0.284, 22.213], [9.242, 6.079, 17.647], [5.478, 2.976, 16.948], [5.429, 1.758, 20.823], [7.23, 1.775, 17.259], [7.18, 8.121, 21.113], [7.18, 4.239, 22.586], [5.429, 5.534, 22.218], [0.18, 2.867, 21.115], [3.68, 4.238, 22.589], [0.191, 3.566, 18.9], [7.453, 7.175, 17.156], [1.458, 2.73, 14.814], [4.867, 10.38, 14.017], [7.209, 8.367, 18.909], [0.185, 8.374, 19.007], [2.991, 2.545, 13.462], [0.179, 4.237, 22.586], [8.93, 7.003, 20.82], [0.467, 1.026, 15.316], [7.182, 6.681, 22.64], [9.054, 8.531, 16.944], [7.18, 2.871, 21.112], [1.929, 7.0, 20.827], [5.406, 7.79, 13.83], [3.678, 8.119, 21.117], [8.827, 4.294, 18.402], [7.179, 9.489, 22.588], [0.178, 9.486, 22.583], [7.174, 3.03, 19.01], [1.929, 1.75, 20.825], [5.393, 8.024, 17.071], [3.678, 8.334, 18.99], [3.677, 6.68, 22.645], [5.436, 4.245, 18.526], [8.93, 1.753, 20.825], [1.915, 8.606, 16.962], [3.661, 3.056, 18.97], [2.017, 4.276, 18.44], [3.678, 2.87, 21.114], [3.47, 7.23, 17.236], [3.996, 5.438, 17.928], [1.819, 9.791, 18.604], [1.929, 5.53, 22.218], [5.428, 4.286, 20.631], [3.678, 1.43, 22.641], [3.68, 9.488, 22.59], [3.82, 1.788, 16.968], [7.178, 1.432, 22.638], [8.927, 9.53, 20.63], [5.617, 0.404, 16.625], [5.476, 9.607, 18.43], [8.93, 4.28, 20.629], [0.179, 1.428, 22.644], [1.667, 6.165, 17.975], [0.22, 7.332, 17.087], [8.515, 3.228, 16.855], [8.929, 5.533, 22.212], [2.197, 3.195, 16.731], [0.18, 8.116, 21.112], [1.931, 4.279, 20.634], [3.708, 4.145, 12.855], [4.887, 9.116, 13.167], [4.843, 5.129, 13.761], [7.63, 3.215, 12.885], [6.696, 3.573, 11.726], [8.476, 1.224, 14.288], [9.522, 0.054, 15.157], [3.281, 6.797, 15.152], [8.718, 0.503, 16.855], [5.851, 10.233, 15.187], [3.049, 10.017, 11.846], [3.737, 1.047, 13.751], [7.411, 6.801, 15.207], [8.929, 6.123, 11.674], [0.626, 6.369, 15.458], [3.128, 1.167, 15.316], [4.344, 9.025, 11.723], [4.586, 6.535, 14.241]]}, "run_times": ["melt and quench of 2 cells with the learned potential PET-MAD, 64 runs (162 atoms): 3,351 to 7,059 s each on 4 vCPUs (AMD EPYC).", "r²SCAN relaxation, 128 runs (162 atoms): 124 to 1,234 s each on 16 vCPUs (AMD EPYC, Intel Xeon).", "HSE06 single point, 4 runs (162 atoms): 381 to 1,154 s each on 16 vCPUs (AMD EPYC, Intel Xeon)."]}